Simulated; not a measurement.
{"formula": "AgCo(SO4)2", "space_group": "P-1", "property": "refractive index and optical absorption", "method": {"name": "r²SCAN+U by independent particles, moved to HSE06's gap, without excitons, local fields, phonons or spin–orbit coupling", "program": "dft", "known_error": "We have no test on magnets, and in our tests on 54 other crystals with direct gaps over 1.2 eV, it missed the refractive index measured below the gap by 3% on average."}, "notes": ["The onsets share the error of HSE06's gap. In our tests on 44 magnetic insulators of 3d metals, HSE06 missed the measured gap, mostly an edge of absorption, by 0.7 eV on average, and was usually too wide.", "The remaining notes are on the crystal's structure and ground state.", "The crystal's structure is within 0.1 Å of space group R-3.", "In our tests on oxides, the gap in r²SCAN with a U missed measured ones by 0.5 eV on average, and was about as often too wide as too narrow.", "r²SCAN+U can choose the wrong magnetic order, or give one to a crystal that really has none.", "With a U, an order of the d orbitals can distort a crystal far more than it really does."], "caution": "Some of these results are doubtful; see the notes after them.", "structure": {"cell": {"a": 4.674, "b": 4.717, "c": 7.769, "alpha": 90.38, "beta": 107.23, "gamma": 119.66}, "sites": [["Ag", "1a", 0, 0, 0], ["Co", "1g", 0, 0.5, 0.5], ["S", "2i", 0.4884, 0.2404, 0.7324], ["O", "2i", 0.1567, 0.2408, 0.6627], ["O", "2i", 0.2464, 0.4955, 0.3357], ["O", "2i", 0.3793, 0.6929, 0.068], ["O", "2i", 0.4261, 0.9133, 0.663]], "relaxed_in": "r²SCAN+U (U = 2.3 eV on Co)", "starting_structure": "a calculated one from the Alexandria database"}, "values": {"refractive_index_at_long_wavelengths": 1.98, "electronic_permittivity": 3.91, "refractive_index_at_589_nm": 2.37, "refractive_index_at_589_nm_by_polarisation": {"at 46° from b": 2.14, "at 49° from b": 2.36, "at 26° from c": 2.6}, "birefringence_at_long_wavelengths": 0.133, "birefringence_at_589_nm": 0.46, "abbe_number": null, "onset_of_direct_absorption_at_1_per_μm_eV": 2.14, "onset_above_band_gap_eV": 0.01, "onset_of_direct_absorption_at_10_per_μm_eV": 2.45, "direct_absorption_at_589_nm_per_μm": 0, "efficiency_of_an_ideal_solar_cell_0.5_μm_thick_by_direct_absorption_percent": 19.6}, "ground_state": {"method": "r²SCAN+U", "program": "dft", "energy_above_hull_meV_per_atom": 46, "magnetic_order": "antiferromagnetic", "kind_of_order_is_decided_in_this_method": false}, "notes_on_the_results": {"notes": ["Every transition is moved up by 1.29 eV, which makes the least direct gap 2.14 eV, as in HSE06. That is also its band gap, to within 0.02 eV.", "The transition across r²SCAN+U's least direct gap is forbidden or nearly so: its Kane energy 2|p|²/m is under 0.01 eV. No transition at that point up to 3.0 eV higher has a mean Kane energy of 1 eV.", "The polarisations' onsets lie close together: their spread, from where one reaches 1 per μm to where all do, is 0.04 eV.", "Up to 9 eV, the mean ε₂, smoothed by 0.1 eV, has 6 peaks, of which the lowest in energy and the most prominent are 2.5 at 2.8 eV, 2.5 at 3.5 eV, 1.4 at 4.6 eV and 1.0 at 6.2 eV.", "The mean index doesn't rise from 656 nm to 486, where it is 2.17 and 2.17, so it has no Abbe number.", "Sunlight (AM1.5G) offers 11.9 mA/cm² above the band gap of 2.13 eV, of which a film 500 nm thick on a mirror, with no reflection at its front, absorbs 11.6. With only the radiative loss of a perfect absorber with that gap, a film's efficiency would be 19.6%. That is as uncertain as the absorption near the edge.", "The shift exceeds the gap that it corrects, so the strength of the absorption near the edge is uncertain. Where that absorption is strong, the index is uncertain too, even at long wavelengths. In a magnet one shift for all transitions is crude, and those within an ion's own shell, which colour many such crystals, are missing.", "The remaining notes are on the crystal's structure and ground state.", "The crystal's relaxation began in space group R-3 with 12 atoms in the primitive cell, and didn't keep that symmetry.", "Another structure of this formula, one built by analogy with a form of AgRhS₂O₈, in space group C2/m, lies 43 meV per atom below the crystal."]}, "run_times": {"this_property": ["HSE06 single point with band energies (24 atoms, 30 k-points, bands at 8 k-points, spin-polarised): 2.0 min on 16 vCPUs (AMD EPYC).", "r²SCAN+U single point with independent-particle optics (24 atoms, 128 k-points, 171 bands, k·p interpolation between the k-points, spin-polarised): 1.8 min on 16 vCPUs (AMD EPYC).", "r²SCAN+U single point with independent-particle optics (24 atoms, 128 k-points, 1 k-point for the optics, 40 empty bands, spin-polarised): 63 s on 16 vCPUs (AMD EPYC).", "Together these used 78 vCPU-minutes."]}}